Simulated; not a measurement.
{"conductor": "NiAl (CsCl type)", "boundary": "Σ9 (221)[1-10] symmetric tilt boundary", "disorientation_deg": 38.9, "guest": "Ta in place of Ni", "series": ["The resistance that guests add to the Σ9 (221)[1-10] symmetric tilt boundary of NiAl (CsCl type)", "The resistance that Ta adds to conductors' grain boundaries"], "method": "Landauer transmission at zero bias between two semi-infinite perfect crystals, from plane-wave PAW DFT in our DFT code, in r²SCAN, PBEsol and LAK (the meta-GGA of Lebeda, Aschebrock and Kümmel), all on one structure. The junction's potential comes from a slab of 102 atoms, with about 15 Å or more of each crystal, k-points that span 38 Å or more, a Gaussian smearing of 0.1 eV and no search for lower electronic states. Each crystal's potential comes from a bulk run of its own. The plane waves fade out smoothly around 480 eV in r²SCAN, 360 eV in PBEsol and 570 eV in LAK. The conductance per area, G, is averaged over the electrons' energies at 300 K, with the atoms at rest, and is summed over 545 inequivalent k-points in r²SCAN, which the program refined. With G₁ and G₂ the perfect crystals' ballistic conductances, the specific resistance is 1/G − (1/G₁ + 1/G₂)/2, a formula that takes the arriving electrons' directions to be randomised. 1 fΩ m² is 10⁻¹⁵ Ω m². Those sizes and methods are of the cell with 4.06 guests per nm². The clean boundary has the same cutoffs, in its own repeat.", "structure_found_by": "The clean boundary is flat, ordered and at 0 K. 5,180 trials on interatomic potentials, ranked by the learned potential PET-MAD, proposed its forms, at the crystal's own composition. r²SCAN relaxed the best in a periodic bicrystal, whose boundaries are about 14 Å apart, and this is the lowest that ended soundly, or the simplest that ties with it. It was then set between two perfect crystals at r²SCAN's lattice, which were held at the offset of that bicrystal's grains, and r²SCAN relaxed the 20 Å between them again, in a slab with about 7 Å or more of each. At 1.35 guests per nm², a learned potential proposed the guest's sites, r²SCAN relaxed 6 of them, and the lowest sound one was taken. Each denser cell starts from that site in a smaller repeat, with no new search, so it needn't be the lowest form at its coverage, and whether it would form wasn't calculated. Every cell was relaxed as a bicrystal with guests at one of its two boundaries, whose grains could part and slide, and then between perfect crystals as the clean one was. The guests are an ordered array, and not a random one. The dilute guest had no moment over 0.1 μB, so no cell has spin.", "tests": "On 15 ordered grain boundaries in 11 conductors, 25 Å of each crystal in the slab changed the resistance by at most 0.5%. Relaxing a region about 10 Å thicker around each of those boundaries changed its resistance by at most 2%. As a second code, SIESTA with TBtrans repeated 200 of our smaller ordered boundaries in PBEsol, on the same structures and by the same formula. Of those, 95 had a guest, and 183 were drawn at random. It gave no result on 2 more. Our DFT code's whole resistance differed from SIESTA's by a median 1.3%, and by at most 20%. In seven null tests, in which the guest was the host's own atom in a shaken supercell, the resistance came within 1.5% of the clean boundary's, and our margin for a real change is twice that. Without the refined run, what the guests add in the main method moved by a median 0.2% of the clean boundary's resistance, and by at most 3%, in 51 cells of 19 cases. A null test at copper's coherent twin was then 3.6% off, so without that run the margin is 7% at a boundary that reflects under a tenth.", "lab_check": "We found no usable measurement of what a known amount of an impurity adds to a boundary's resistance. On elemental metals' clean boundaries this method missed its lab check, as in earlier studies, since real polycrystals resisted up to several times as much.", "doubts": ["Some of these results are doubtful; see the notes after them."], "the_dilute_site": {"about": "In r²SCAN, PBEsol and RPBE, on r²SCAN's structures, scaled to each method's lattice, at a fixed length and at 0 K. A negative energy favours the boundary over the guest's lowest such site in the bulk. That form was also relaxed in a larger cell, of 432 sites, and these energies count from there. In 20 tests, twice the area moved such an energy by about 0.04 eV on average (3 to 6% of the mean size), and by 0.2 eV at most. The lab check above isn't of these energies.", "sort": "in place of Ni", "distance_from_the_boundary's_plane_A": 1.52, "segregation_energy_eV": {"r²SCAN": -1.44, "PBEsol": -1.29, "RPBE": -1.2}}, "by_coverage": [{"guests_per_nm2": 1.35, "guests'_spacing_along_their_rows_and_between_those_A": [8.6, 8.6], "doubts": ["Some of these results are doubtful; see the notes after them."], "results": {"r²SCAN": {"specific_resistance_fOhm_m2": 1.17, "conductance_per_fOhm_m2": 0.4727, "perfect_crystal's_ballistic_conductance_per_fOhm_m2": 1.06, "percent_of_channels_reflected": 55.4, "program's_estimate_of_the_k_sum's_error_in_the_conductance_percent": 0.8}, "PBEsol": {"specific_resistance_fOhm_m2": 1.13, "conductance_per_fOhm_m2": 0.4836, "perfect_crystal's_ballistic_conductance_per_fOhm_m2": 1.06, "percent_of_channels_reflected": 54.6, "program's_estimate_of_the_k_sum's_error_in_the_conductance_percent": 0.8}, "LAK": {"specific_resistance_fOhm_m2": 1.22, "conductance_per_fOhm_m2": 0.4623, "perfect_crystal's_ballistic_conductance_per_fOhm_m2": 1.06, "percent_of_channels_reflected": 56.3, "program's_estimate_of_the_k_sum's_error_in_the_conductance_percent": 0.8}}, "clean_boundary's_specific_resistance_fOhm_m2": {"r²SCAN": 1.11, "PBEsol": 1.06, "LAK": 1.18}, "added_resistance_fOhm_m2": {"r²SCAN": 0.06, "PBEsol": 0.07, "LAK": 0.04}, "added_as_percent_of_the_clean": {"r²SCAN": 5, "PBEsol": 6, "LAK": 3}, "agreement": "All 3 methods with a value have it raise the resistance, by 3% to 6%.", "in_r²SCAN": {"guest's_neighbours_within_1.25_times_its_shortest_bonds_A": {"Ni": [2.51, 2.51, 2.87, 2.97, 2.98, 2.99], "Al": [2.62, 2.63, 2.63, 2.68, 2.74, 2.74, 2.75, 2.76]}, "widening_over_the_clean_boundary_A": 0.12, "grains'_slide_from_the_start_A": 0.07, "largest_change_in_a_distance_under_3.5_A_from_the_start_A": 0.03, "guest's_Bader_charge_e": -0.59}, "notes_on_the_results": {"doubts": ["In r²SCAN and PBEsol and LAK this cell or the clean one lacks the second, refined self-consistent run, so their difference is less sure."]}}, {"guests_per_nm2": 4.06, "guests'_spacing_along_their_rows_and_between_those_A": [4.0, 6.1], "doubts": ["Some of these results are doubtful; see the notes after them."], "results": {"r²SCAN": {"specific_resistance_fOhm_m2": 1.2, "conductance_per_fOhm_m2": 0.4675, "perfect_crystal's_ballistic_conductance_per_fOhm_m2": 1.06, "percent_of_channels_reflected": 55.9, "program's_estimate_of_the_k_sum's_error_in_the_conductance_percent": 0.7}, "PBEsol": {"specific_resistance_fOhm_m2": 1.14, "conductance_per_fOhm_m2": 0.4797, "perfect_crystal's_ballistic_conductance_per_fOhm_m2": 1.06, "percent_of_channels_reflected": 54.9, "program's_estimate_of_the_k_sum's_error_in_the_conductance_percent": 0.7}, "LAK": {"specific_resistance_fOhm_m2": 1.23, "conductance_per_fOhm_m2": 0.4594, "perfect_crystal's_ballistic_conductance_per_fOhm_m2": 1.06, "percent_of_channels_reflected": 56.6, "program's_estimate_of_the_k_sum's_error_in_the_conductance_percent": 0.6}}, "clean_boundary's_specific_resistance_fOhm_m2": {"r²SCAN": 1.11, "PBEsol": 1.06, "LAK": 1.18}, "added_resistance_fOhm_m2": {"r²SCAN": 0.08, "PBEsol": 0.08, "LAK": 0.05}, "added_as_percent_of_the_clean": {"r²SCAN": 7, "PBEsol": 8, "LAK": 5}, "agreement": "All 3 methods with a value have it raise the resistance, by 5% to 8%.", "in_r²SCAN": {"guest's_neighbours_within_1.25_times_its_shortest_bonds_A": {"Ni": [2.53, 2.53, 2.96, 2.99, 2.99, 3.04], "Al": [2.65, 2.65, 2.66, 2.66, 2.74, 2.74, 2.75, 2.78]}, "widening_over_the_clean_boundary_A": 0.31, "grains'_slide_from_the_start_A": 0.28, "largest_change_in_a_distance_under_3.5_A_from_the_start_A": 0.21, "guest's_Bader_charge_e": -0.41}, "notes_on_the_results": {"doubts": ["In r²SCAN and PBEsol and LAK this cell or the clean one lacks the second, refined self-consistent run, so their difference is less sure."]}}], "the_boundary": {"about": "In r²SCAN, for the clean boundary in the periodic bicrystal. A bond joins unlike atoms within 3.1 Å. An atom is disturbed if its neighbours lie, as a root mean square, over a tenth of the shortest bond from their places in either grain.", "lattice_constants_A": [2.864, 2.864, 2.864], "energy_J_m2": 1.198, "excess_volume_A3_per_A2": 0.5, "repeat's_area_A2": 24.6, "the_boundary's_plane_is": "no mirror or glide plane", "disturbed_atoms_per_nm2": 61.0, "net_bonds_missing_per_nm2": 24.4, "shortest_distances_A": {"bicrystal": {"Al–Al": 2.65, "Al–Ni": 2.34, "Ni–Ni": 2.4}, "bulk": {"Al–Al": 2.86, "Al–Ni": 2.48, "Ni–Ni": 2.86}}}, "structure_at_4.06_guests_per_nm2": {"guest's_place_among_the_atoms_between_counted_from_0": 22, "repeat_in_the_plane_A": [[4.05, 0.0, 0.0], [2.025, 6.075, 0.0]], "lower_crystal": {"fills_the_heights_below_A": 4.293, "vectors_A": [[4.05, 0.0, 0.0], [-2.025, 6.075, 0.0], [0.0, -2.7, 0.9546]], "atoms_A": [["Ni", 2.025, 4.876, 4.531], ["Al", 2.025, 4.201, 6.918]]}, "atoms_between_A": [["Ni", 2.025, 4.878, 4.53], ["Al", 4.049, 3.528, 5.009], ["Ni", 2.024, 2.171, 5.481], ["Al", 4.049, 0.83, 5.974], ["Ni", 4.049, 5.564, 6.436], ["Al", 2.024, 4.203, 6.909], ["Ni", 4.049, 2.86, 7.393], ["Al", 2.024, 1.511, 7.88], ["Ni", 4.049, 0.14, 8.374], ["Al", 4.049, 4.875, 8.796], ["Ni", 2.024, 3.567, 9.307], ["Al", 4.049, 2.139, 9.77], ["Ni", 2.024, 0.756, 10.208], ["Al", 2.024, 5.606, 10.958], ["Ni", 4.049, 4.151, 11.084], ["Al", 2.024, 2.796, 11.606], ["Ni", 4.049, 1.765, 12.29], ["Ni", 2.024, 0.128, 12.585], ["Al", 4.049, 3.838, 13.496], ["Al", 2.024, 5.948, 13.746], ["Al", 2.024, 1.878, 14.231], ["Ni", 2.024, 4.037, 15.27], ["Ta", 4.049, 5.536, 15.547], ["Al", 4.049, 0.977, 16.351], ["Ni", 2.024, 2.129, 16.819], ["Al", 4.049, 3.494, 17.251], ["Ni", 2.024, 4.876, 17.645], ["Al", 2.024, 0.146, 18.242], ["Ni", 4.049, 1.532, 18.718], ["Al", 2.024, 2.873, 19.175], ["Ni", 4.049, 4.219, 19.646], ["Al", 2.024, 5.558, 20.105], ["Ni", 2.024, 0.844, 20.6], ["Al", 4.049, 2.187, 21.093], ["Ni", 2.024, 3.536, 21.561], ["Al", 4.049, 4.887, 22.03], ["Ni", 4.049, 0.15, 22.511], ["Al", 2.024, 1.508, 22.987], ["Ni", 4.049, 2.86, 23.471], ["Al", 2.024, 4.206, 23.944]], "upper_crystal": {"fills_the_heights_above_A": 24.182, "vectors_A": [[-4.05, 0.0, 0.0], [2.025, -6.075, 0.0], [0.0, 2.7, 0.9546]], "atoms_A": [["Ni", 4.049, 1.508, 18.693], ["Al", 4.049, 2.183, 21.079]]}}, "notes_on_the_results": {"doubts": ["Few or none of the search's random starts led straight to this form, so a lower one may well exist."]}, "run_times": ["r²SCAN relaxation between two leads, in our DFT code (70 atoms): 10 s on one H200.", "r²SCAN relaxation of a bicrystal and its third vector, in our DFT code (168 atoms): 13 s on one H100.", "r²SCAN relaxation of a bicrystal and its third vector, in our DFT code (168 atoms): 56 s on 32 vCPUs (AMD EPYC 9755).", "r²SCAN relaxation between two leads, in our DFT code, 2 runs (70 to 210 atoms): 15 to 22 s each on one H100.", "r²SCAN transmission in our DFT code, 2 runs (102 to 306 atoms): 56 to 197 s each on one H100.", "PBEsol transmission in our DFT code, 2 runs (102 to 306 atoms): 47 to 179 s each on one H100.", "LAK transmission in our DFT code, 2 runs (102 to 306 atoms): 64 to 274 s each on one H100.", "r²SCAN transmission in our DFT code (102 atoms): 524 s on 32 vCPUs (AMD EPYC 9755).", "PBEsol transmission in our DFT code (102 atoms): 582 s on 32 vCPUs (Intel Xeon).", "LAK transmission in our DFT code (102 atoms): 718 s on 32 vCPUs (Intel Xeon).", "r²SCAN relaxation of a bicrystal and its third vector, in our DFT code, 2 runs (56 atoms): 34 to 56 s each on 16 vCPUs (AMD EPYC, Intel Xeon 6975P-C)."]}